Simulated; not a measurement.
{"property": "charge levels of a point defect", "host": "rhombohedral LaAlO₃", "formula": "LaAlO3", "space_group": "R-3c", "defect": "Si on a site of Al", "symbol": "Si_Al", "method": "The defects' values and the gaps are calculated by DFT, and not measured. The main ones are the hybrid HSE06's, with PBE0's and r²SCAN's beside them where those were obtained. The program is the DFT code, a plane-wave PAW code, at 420 eV, with one mean-value k-point in each supercell. In every functional the cell is held at r²SCAN's lattice, and the host's sites and the distances between them are r²SCAN's. At each charge r²SCAN relaxed many starts in the small cell (sites, bonds made or broken, spins and random moves), and the best of those in the main cell. HSE06 then relaxed the best few at the charges that might be stable, with further starts where a carrier might settle on one atom. PBE0, whose gap is wider, relaxed HSE06's lowest states again. Charged cells have Kumagai and Oba's correction (Phys. Rev. B 89, 195205), by our own code, with the static permittivity. Band edges are the perfect crystal's in the same functional, a hybrid's from a coarse mesh plus r²SCAN's change to a fine one, and they aren't shifted to the measured gap. As a check of the size, r²SCAN's lowest structures were relaxed again in the large cell. There is no spin–orbit coupling, dispersion term or vibrational energy. Each run's spin is collinear and fixed. Open shells with no net spin were tried only on dangling bonds in a covalent crystal, or where some moments had turned over by themselves. Holes on separate anions were mostly tried only with parallel spins, so their net spin is undecided.", "known_error": "Against 60 measured levels of pairs, most of them in Si and none a deep one in an oxide, this method's HSE06 missed by 0.09 eV on average and by at most 0.42, so close levels or spins may be in the wrong order, and 14 of the 60 came out metastable or at or beyond a band's edge. Against 18 measured binding energies HSE06 missed by 0.21 eV on average and by at most 0.74, nearly always binding too strongly. Other functionals' values weren't checked against measurements. Levels in wide-gap oxides and nitrides are probably less sure, since they move with the share of exact exchange. The large cell moved about 95% of r²SCAN's levels and bindings by 0.09 eV or less, though it tends to move a layered host's further. Searching 61 defects again, with three times the random moves, found a lower state in HSE06 for 5 of them, by 0.2 to 0.5 eV, and at 7 of 183 stable charges.", "definitions": "Each charge has the lowest sites, shape and spin that were found for it, so a level may join states on unlike sites. Levels are thermodynamic. Stable charges, structures and unlabelled values are HSE06's. A level at or just beyond an edge is of a localised state, and may lie inside the real gap, above all where HSE06's is too narrow. Another functional's values are for the same charges, from its own valence band, and may lie outside its own gap. They're left out where no such state was obtained in it, or its lowest isn't counted. A state isn't counted if a carrier has over 30% of its weight spread on the far half of the atoms, so shallow, hydrogen-like levels are missing, and such a donor or acceptor shows as charged across the gap. Nor is one in which the host breaks down at an extreme charge, by joining its anions with more holes than the parts bring or by further atoms leaving their sites, though most that have a milder charge's shape do count, as do most pairs with v_O at +2. Such states weren't searched in full. A state's energy is its cell's less the perfect cell's, with its electrons exchanged at the valence band's top and no reservoir for its atoms. Its nearest atoms are in Å from its middle. An atom's moment is the spin in its share of the cell, which can be a neighbour's dangling bond's. A small v is a vacancy.", "notes_with_values_in_HSE06_unless_they_name_another_method": [], "band_gap_eV": {"HSE06": 5.33, "PBE0": 6.08, "r2SCAN": 4.4}, "stable_charges_in_HSE06": [1], "charge_transition_levels": [], "states": [{"method": "HSE06", "charge": 1, "stable_for_fermi_levels_eV": [0.0, 5.33], "net_spin_μB": 0, "structure": "One Si lies on a 6-fold site of Al, with 6 O at 1.81 Å.", "energy_eV": {"HSE06": -100.349}, "of_which_Kumagai_Oba_correction_eV": 0.073, "nearest_atoms": ["Si 0.00 0.00 0.00", "O 1.36 0.59 -1.03", "O -1.36 -0.59 1.03", "O -0.18 -1.46 -1.05", "O 0.18 1.46 1.05", "O 1.18 -0.90 1.04", "O -1.18 0.89 -1.04", "La 0.00 0.00 3.30", "La 0.00 0.00 -3.30", "La -2.70 -1.55 -1.10", "La 2.70 1.56 1.10", "La 0.00 -3.12 1.10", "La 2.70 -1.56 -1.10", "La -2.70 1.56 1.10", "La 0.00 3.12 -1.10"]}], "search": {"charges_tried": [-1, 0, 1], "r2SCAN_relaxations_in_the_small_cell": 118, "r2SCAN_relaxations_in_the_main_cell": 3, "HSE06_relaxations": 1}, "host_crystal": {"lattice": "relaxed in r²SCAN", "primitive_cell_Å": ["-2.6840 1.5496 4.3700", "-2.6840 -1.5496 -4.3700", "0.0000 -3.0992 4.3700"], "atoms_Å": ["La -2.6840 -1.5496 -1.0925", "La -2.6840 -1.5496 5.4625", "Al 0.0000 0.0000 0.0000", "Al -2.6840 -1.5496 2.1850", "O -2.8458 0.0000 3.2775", "O -2.5221 -3.0992 1.0925", "O -3.9450 -2.4646 3.2775", "O -1.4229 -0.6346 1.0925", "O -1.2610 -2.1842 3.2775", "O -4.1069 -0.9150 1.0925"], "static_permittivity_in_r2SCAN_xx_yy_zz": [25.7, 25.7, 28.8], "supercells": {"small": {"atoms": 80, "nearest_image_Å": 10.7}, "main": {"atoms": 160, "nearest_image_Å": 13.1, "matrix": [[-1, 1, -1], [-1, 1, 3], [3, 1, -1]], "k_point": [0.23, -0.23, -0.25]}, "large": {"atoms": 330, "nearest_image_Å": 16.1}}}, "run_times": ["search of many r²SCAN relaxations, four at a time, in the small cell, 3 runs (80 atoms): 480 to 720 s each on 16 vCPUs (AMD EPYC).", "r²SCAN relaxation, in the main cell, 4 runs: 46 to 154 s each on 8 vCPUs (AMD EPYC).", "HSE06 band edges, in the primitive cell (10 atoms): 12 s on 32 vCPUs (AMD EPYC).", "r²SCAN band edges, in the primitive cell, 2 runs (10 atoms): 6 to 11 s each on 32 vCPUs (AMD EPYC).", "HSE06 relaxation, in the main cell, 2 runs: 6 s each on one H100.", "r²SCAN relaxation, in the large cell, 2 runs: 5 to 6 s each on one H100.", "PBE0 relaxation, in the main cell, 2 runs: 6 to 9 s each on one H100.", "PBE0 band edges, in the primitive cell (10 atoms): 12 s on 32 vCPUs (AMD EPYC)."]}